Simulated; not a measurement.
{"step": "NiCp(NO)* → Ni(Cp)* + NO*", "covered_by": "C2H5*, 4 in the cell, or 4.3 a nm²", "abbreviations": {"Cp": "cyclopentadienyl, C5H5"}, "face": "NiAl(110)", "about": "Part of a network of reactions for the thermal atomic layer deposition of NiAl on itself. The slab was cut from the crystal at rev-vdW-DF2's lattice (a = 2.881 Å), and is 6.2 Å thick, with its lowest 50% of atoms held and Al and Ni outermost. In rev-vdW-DF2 it had the lowest surface energy of 8 endings of 5 low-index faces that aren't polar, each in its smallest cell, at chemical potentials midway between those of the film's equilibria with its two neighbouring solids. In rev-vdW-DF2's tests of this slab with Cl, CO and an adatom, a finer k-mesh than the energies' moved an energy of adsorption by up to 0.02 eV (1.2%), a wider cell (where the site was the same) by 0.01 eV (1.1%), and more held layers by 0.04 eV (2.9%), where the percentages are of those energies' mean size.", "method": "Plane-wave PAW DFT in our DFT code. rev-vdW-DF2 made the structures and vibrations, from starts that learned potentials proposed, and r²SCAN+rVV10, optB88-vdW and RPBE are single points on those structures. optB88-vdW is close kin to rev-vdW-DF2, so their agreement shows little. RPBE has no dispersion, so it binds large fragments too weakly, to the slab and to each other. A star marks what is adsorbed. Energies are electronic, with no zero-point energy unless they say so. PET-MAD ran with D3 dispersion. The slab is Al32Ni32, with its lowest 32 atoms held, in a cell of 0.94 nm² by 25 Å, with a dipole correction. Its k-mesh is 2×2 shifted for structures and 3×3 for energies, which are extrapolated from a Gaussian smearing of 0.2 eV. Each energy had a search for lower electronic states. rev-vdW-DF2's also tested for a magnet, and the other methods have spin only where it found one. In a bond or a structure the slab's atoms are marked (s) and the layer's (l), and z is from the slab's highest atom under the layer alone. Atoms count as bonded within 1.22 times the sum of their covalent radii plus 0.1 Å, and hollows of different stacking aren't told apart. Wavenumbers are with the slab held still, so by the reduced mass the stretch of a bond to one of its atoms is too low, by up to about half where that atom is much the lighter. The layer is held still too, so the stretch of a heavy atom's bond to one of its light atoms can be several times too low. The layer's copies are spectators, and whatever the equation names is added to them. Every structure has that same count, which stay whole on the slab but are arranged anew, and its energy is taken against the layer alone, as its own search arranged it, which needn't be the lowest way. What is added can squeeze the spectators into the rest of a small cell, which can cost more than on a wide face at this coverage. Only a metal atom that is added, bare or in a complex, may bond to spectators, and not if one of its ligands is their like. Any other bond to one counts as another species, and so as another step. Whether such a layer would form, or last at a process's temperature, isn't tested here. Each reactant and product is at its lowest found, in a cell of its own with the whole layer. But NiCp(NO)* was sought by landing the free molecule, so a lower form may lie behind a barrier. A path may pass through such a form, and the values still count from the given one.", "the_layer_alone_in_rev-vdW-DF2": {"copies_by_their_bonds": {"C to 1 Al": 4}}, "search": "The learned potential PET-MAD began 18 scans and 40 guesses with the bonds half made, tried tops in 64 further arrangements of the spectators, and refined the lowest. DFT tried 3 of its lowest paths, and a lower one may exist. Moves between sites, of the spectators too, are taken to be faster than the step.", "known_errors": ["Against 15 barriers of small molecules on Ru, Rh, Ir and NiAl, derived from measurements (three are those of functionals that match molecular beams, one of them RPBE), the mean absolute error was 0.41 eV (46% of the mean size) in rev-vdW-DF2, 0.50 (55%) in r²SCAN+rVV10, 0.35 (39%) in optB88-vdW and 0.16 (18%) in RPBE. On average rev-vdW-DF2 put the 7 from the gas 0.56 eV (77%) too low, the 5 splittings on the surface 0.29 eV (31%) too low and the 3 recombinations 0.28 eV (22%) too high. In rev-vdW-DF2, 29 differences between them of over 0.2 eV (0.87 on average) were 58% off, and 86% had the right sign. So rev-vdW-DF2 missed our pass mark (0.2 eV and 25%, with differences under 50% off and 85% right in sign). RPBE met it. Trends between faces are barely tested. No measured case had a halogen, a precursor or a large ligand, or was on Mo or a silicide.", "In all 26 whole reactions that were checked against tabulated enthalpies (of metal halides, carbonyls and RuO₄), all four methods put the way from the gaseous precursor to the film too far uphill, by a mean 1.6 to 1.9 eV a molecule (47% to 57% of the mean size). Their spread doesn't show this error, and how it's shared among the steps is unknown.", "That check is of clean faces. Among spectators only two values were checked, water's binding among O on Ru and CO's barrier to burning among O on Rh (with 0.44 of a layer, against the measured 0.5), and the mean absolute error was 0.18 eV (20% of the mean size) in rev-vdW-DF2, 0.33 (37%) in r²SCAN+rVV10, 0.18 (21%) in optB88-vdW and 0.27 (30%) in RPBE. These are too few for a pass.", "A lower arrangement may exist. A fragment that is no step's reactant has seldom had such a start.", "Of 161 random states and tops on covered faces, a search twice as long from another seed found one lower by over 0.1 eV for 29 (18%), by 1.12 eV at most, and only a higher one for 25. It found one for 1 of the 2 that had none.", "In 14 random cases with no spin in the narrower cells, VASP's r²SCAN+rVV10 gave the saddles' heights over their two ends within 0.008 eV of this program's on average (1.0% of their mean size), and 0.04 eV at worst."], "outcome": "The top is a saddle that was converged on DFT's forces, with a negative curvature along its mode. DFT relaxations from its two sides gave the structures before and after it. Those could stop at 0.05 eV/Å, so either may be a shelf and no true minimum.", "top_above_the_reactants_eV": {"covered": {"rev-vdW-DF2": 0.8, "r²SCAN+rVV10": 0.94, "optB88-vdW": 0.83, "RPBE": 0.8, "range": "0.14 eV, 17% of their mean size (0.14 eV without RPBE)"}, "clean": {"rev-vdW-DF2": 0.6, "r²SCAN+rVV10": 0.63, "optB88-vdW": 0.61, "RPBE": 0.66}}, "top_above_the_free_molecule_eV": {"covered": {"rev-vdW-DF2": -0.87, "r²SCAN+rVV10": -1.53, "optB88-vdW": -0.81, "RPBE": 1.83, "range": "3.36 eV, 267% of their mean size (0.72 eV without RPBE)", "signs": "differ, but only by RPBE's"}, "clean": {"rev-vdW-DF2": -1.51, "r²SCAN+rVV10": -1.87, "optB88-vdW": -1.62, "RPBE": 0.08}}, "rise_of_the_top_from_the_clean_face_eV": {"rev-vdW-DF2": 0.64, "r²SCAN+rVV10": 0.34, "optB88-vdW": 0.81, "RPBE": 1.75, "range": "1.41 eV, 159% of their mean size (0.47 eV without RPBE)", "signs": "agree"}, "entrance": "PET-MAD pressed the molecule through the layer onto the slab and lifted it off in several ways, and DFT relaxed only the highest point of the lowest one or two, with the height of its centre held and springs that keep its bonds from stretching far, which can raise it. A point whose layer then moved by over 0.8 Å is passed over, so the easiest way in may be lower. It lay 5.7 Å from the slab, and at -0.23 eV against the free molecule in rev-vdW-DF2. So no clear barrier over the gas was seen, but the potential may hide one further in.", "rates": {"about": "By transition-state theory, at kT/h over the highest in free energy of the top and the two sides, with no tunnelling, diffusion or count of equivalent paths. Where two fragments meet, a constant is per site, and is to be multiplied by both coverages. The adsorbate's atoms vibrate harmonically on a rigid slab, with imaginary modes and those under 50 cm⁻¹ raised to that, which understates the entropy of what is loosely bound. They leave out the layer's own vibrations and the entropy of its arrangements. The products apart have no energy here, so no rise to them is counted.", "°C": [200, 300, 400], "forward": {"rev-vdW-DF2_zero_point_change_to_the_top_eV": -0.05, "rev-vdW-DF2_prefactor_over_the_top_at_300_°C_per_s": "1.2e+13", "log10_rate_constant_per_s": {"rev-vdW-DF2": [5.0, 6.4, 7.5], "r²SCAN+rVV10": [3.5, 5.2, 6.4], "optB88-vdW": [4.6, 6.1, 7.2], "RPBE": [5.0, 6.5, 7.5], "range": [1.5, 1.3, 1.1], "range_without_RPBE": [1.5, 1.2, 1.1]}}, "from_the_gas": {"about": "Of an ideal gas that is trapped at every collision, and then either leaves or takes this step, on 15 sites a nm². It assumes a free way to where the path begins, which may be a ready hole in the layer, so the real chance may be orders of magnitude lower.", "collisions_per_site_and_s_at_10_Pa": [6500.0, 5900.0, 5500.0], "log10_chance_per_collision_if_the_way_in_is_free": {"rev-vdW-DF2": [0.0, 0.0, 0.0], "r²SCAN+rVV10": [0.0, 0.0, 0.0], "optB88-vdW": [0.0, 0.0, 0.0], "RPBE": [-24.6, -21.2, -18.7], "range": [24.6, 21.2, 18.7], "range_without_RPBE": [0.0, 0.0, 0.0]}}}, "in_rev-vdW-DF2": {"apart": {"NiCp(NO)*": "Ni to 1 Al and 2 Ni; N to 2 Al and 1 Ni; O to 1 Al"}, "along_the_path": {"before": {"eV_against_the_top_on_the_structures_mesh": -0.48, "parting_Ni1–N12_Å": 1.86, "bonded": "Ni to 1 Al and 1 Ni; N to 1 Al and 1 Ni; O to 1 Al and 1 Ni"}, "top": {"eV_against_the_top_on_the_structures_mesh": 0.0, "parting_Ni1–N12_Å": 2.56, "bonded": "Ni to 2 Al and 2 Ni; N to 1 Al and 1 Ni; O to 1 Al and 1 Ni"}, "after": {"eV_against_the_top_on_the_structures_mesh": -0.31, "parting_Ni1–N12_Å": 3.42, "bonded": "Ni to 2 Al and 2 Ni; N to 2 Al and 2 Ni; O to 1 Al"}}, "at_the_top": {"bonds_to_the_slab_Å": {"Ni1–Ni(s)": [2.37, 2.54], "Ni1–Al(s)": [2.61, 2.72], "N12–Ni(s)": [1.84], "N12–Al(s)": [1.96], "O13–Al(s)": [1.92], "O13–Ni(s)": [2.02]}, "own_bonds_Å": {"Ni1–C2": 2.11, "Ni1–C4": 2.12, "C2–C4": 1.44, "Ni1–C6": 2.17, "C4–C6": 1.43, "Ni1–C8": 2.19, "C6–C8": 1.42, "Ni1–C10": 2.16, "C2–C10": 1.43, "C8–C10": 1.42, "N12–O13": 1.43}, "bader_charge_e": -1.82, "bader_charges_e": {"Ni1": 0.07, "C2": -0.11, "C4": -0.12, "C6": -0.1, "C8": -0.09, "C10": -0.1, "N12": -0.77, "O13": -0.87}, "work_function_eV": {"the_layer_alone": 4.59, "with_it": 4.11}, "wavenumbers_cm-1": "134i 69 73 104 112 151 182 248 251 311 333 338 403 515 555 558 767 778 784 800 807 810 860 874 990 998 1037 1038 1114 1242 1322 1326 1404 1412 3136 3144 3154 3164 3179", "to_the_nearest_spectators_Å": ["H7–H(l) 2.05", "H9–H(l) 2.21", "O13–H(l) 2.30"], "structure_Å": "Ni1 0.00 0.00 1.54; C2 0.58 1.12 3.23; H3 0.91 2.16 3.21; C4 1.42 -0.04 3.12; H5 2.49 -0.04 3.01; C6 0.59 -1.19 3.25; H7 0.92 -2.22 3.23; C8 -0.75 -0.75 3.45; H9 -1.62 -1.39 3.58; C10 -0.76 0.68 3.44; H11 -1.63 1.31 3.61; N12 -1.68 -1.76 0.73; O13 -1.29 -3.10 1.04; Al(s) 1.75 -1.02 -0.10; Al(s) -1.54 1.30 -0.29; Ni(s) -0.62 -0.95 -0.54; Ni(s) 0.89 1.28 -0.47; Al(s) -3.29 -1.11 -0.18; Al(s) 0.09 -3.40 -0.25; Ni(s) -2.57 -3.62 -0.43; H(l) 1.83 -3.73 2.19; H(l) -3.49 -2.23 2.76; H(l) -2.16 -4.86 2.23"}}, "notes": ["In RPBE the reactant lies above the free molecule at this structure, so barriers and rates from that state mean little there."], "run_times": ["a search for a fragment's layers with the learned potential PET-MAD (148 atoms): 3,799 s on 16 vCPUs (AMD EPYC).", "anneals by molecular dynamics, and relaxations with a learned potential, and not DFT (92 atoms): 138 s on one shared H100.", "relaxations with a learned potential, and not DFT (92 atoms): 2 s on one shared H100.", "rev-vdW-DF2 relaxation of a slab in our DFT code, 5 runs (92 atoms): 101 to 495 s each on 16 vCPUs (AMD EPYC, Intel Xeon).", "rev-vdW-DF2 single point on a slab in our DFT code, with a search for lower electronic states, 3 runs (92 to 105 atoms): 18 to 249 s each on 16 vCPUs (AMD EPYC).", "a search for a fragment's poses with the learned potential PET-MAD (77 atoms): 997 s on 16 vCPUs (AMD EPYC).", "a search for a step's saddles with the learned potential PET-MAD, 2 runs (77 to 105 atoms): 681 to 1,361 s each on 16 vCPUs (AMD EPYC, Intel Xeon).", "a search for a fragment's poses among spectators with the learned potential PET-MAD (105 atoms): 853 s on 16 vCPUs (AMD EPYC).", "rev-vdW-DF2 search for a saddle and its ends in our DFT code, with the learned potential PET-MAD choosing the steps (105 atoms): 917 s on 16 vCPUs (Intel Xeon).", "r²SCAN+rVV10 single point on a slab in our DFT code, with a search for lower electronic states, 2 runs (92 to 105 atoms): 90 s each on 16 vCPUs (AMD EPYC).", "optB88-vdW single point on a slab in our DFT code, with a search for lower electronic states, 2 runs (92 to 105 atoms): 30 to 47 s each on 16 vCPUs (AMD EPYC).", "RPBE single point on a slab in our DFT code, with a search for lower electronic states, 2 runs (92 to 105 atoms): 21 to 29 s each on 16 vCPUs (AMD EPYC).", "rev-vdW-DF2 force constants of an adsorbate by finite differences in our DFT code, 3 runs (105 atoms): 277 to 304 s each on 16 vCPUs (AMD EPYC)."]}